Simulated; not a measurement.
{"material": "amorphous Ga₀.₆Ca₀.₄O₁.₁₁N₀.₁₂ on GaN", "family": "amorphous insulators on GaN and silicon carbide", "design": {"channel": "GaN", "host": "Ga", "guest": "Ca", "share": 0.4, "nitrogen": 0.1}, "what": "one periodic stack of amorphous Ga₀.₆Ca₀.₄O₁.₁₁N₀.₁₂ and GaN(0001), with two interfaces", "formula": "Ca23Ga154H18N128O71", "method": "Quenched from the melt with the learned potential PET-MAD, and partly relaxed in r²SCAN with the channel's inner planes held. The barriers use this stack's line-up, HSE06 edges for the channel, and dielectric-dependent PBE0 edges for the vibrating glass. The channel is two mirrored halves, whose backs are capped with hydrogen and face each other across a gap.", "check_against_measurements": {"summary": "Barriers for holes were compared with 18 photoemission values from three groups, mostly of simple oxides on GaN. A change of insulator within one group's values was 0.63 eV off, against 1.03 eV for predicting no change, but among the metal oxides alone it was hardly better than predicting no change. Barriers for electrons failed the same check (1.6 eV off, no better than no change), and oxynitrides, the interface's own dipole and the other properties are unchecked.", "properties": {"barrier for holes": {"bar": "missed, with an error in a change of 0.63 eV, where 0.5 was allowed and predicting no change gives 1.03", "least_change_taken_as_resolved": "0.65 eV"}}, "failed": {"barrier for electrons": "an error in a change of 1.63 eV, against a bar of 0.50 and 1.60 for predicting no change"}}, "known_limit": "Against 12 measured cases on GaN and SiC, ten of this method's conduction edges were within about 0.8 eV, as often high as low. MgO's was about 3 eV too low, and that of an oxide of Al and Ti 1.5 eV too high. So a change in the barrier for electrons between insulators was no better than predicting none.", "caveats": ["By our own rule, a cell is partly crystallised if its cations' strongest Bragg peak is over half a perfect crystal's. Glassy ones have 0.15 to 0.4 of it, and some lie between.", "The hybrid's gaps of these glasses can miss those of real films by about 2 eV either way. Silica's is 9.9 eV against a measured 8.9 (Afanas'ev and Stesmans, 2000), and MgO's barriers on GaN are 2.3 eV for holes and 0.1 for electrons, against a measured 1.2 and 2.8 (Supardan and colleagues, 2019)."], "against_photoemission": "This very pair wasn't compared. In the check's Ga₂O₃ on GaN, the insulator's conduction edge over the channel's valence edge is 0.38 eV below one group's measured value, and the barrier for holes is within 0.1 eV of one group's measured value. Nitrogen moves the valence edge, and this design may miss by another amount.", "quench_ps": 13.8, "partly_crystallised": false, "strongest_bragg_peak_of_the_cations": 0.175, "barriers_ev": {"electrons": 0.815, "holes": 0.537}, "r2scan_gap_at_one_k_point_ev": 1.109, "largest_force_left_ev_angstrom": 0.049, "structure_from_learned_potential": {"lattice_angstrom": [[9.567, 5.524, 0.0], [-9.567, 5.524, 0.0], [0.0, 0.0, 49.258]], "sites_fractional": [["Ga", 0.9996, 0.4939, 0.5715], ["Ga", 0.1769, 0.8344, 0.5721], ["Ga", 0.0057, 0.9997, 0.5676], ["Ga", 0.1669, 0.333, 0.569], ["Ga", 0.3363, 0.6695, 0.5679], ["Ga", 0.3349, 0.1672, 0.5679], ["Ga", 0.498, 0.4966, 0.5686], ["Ga", 0.6681, 0.8313, 0.5677], ["Ga", 0.5071, 0.0051, 0.5698], ["Ga", 0.6662, 0.3332, 0.5697], ["Ga", 0.8368, 0.6647, 0.5695], ["Ga", 0.8338, 0.1634, 0.571], ["N", 0.1654, 0.6641, 0.5576], ["N", 0.3368, 0.9996, 0.5567], ["N", 0.1679, 0.1678, 0.5556], ["N", 0.3334, 0.5006, 0.5563], ["N", 0.5037, 0.8359, 0.5563], ["N", 0.4995, 0.3337, 0.5556], ["N", 0.6682, 0.6632, 0.5565], ["N", 0.8362, 0.9975, 0.5562], ["N", 0.6714, 0.1682, 0.5565], ["N", 0.8369, 0.4995, 0.5571], ["N", 0.0071, 0.8315, 0.5578], ["N", 0.9997, 0.3304, 0.5566], ["Ga", 0.1653, 0.666, 0.5175], ["Ga", 0.3335, 0.9993, 0.5171], ["Ga", 0.167, 0.1673, 0.5163], ["Ga", 0.3332, 0.4998, 0.5166], ["Ga", 0.5005, 0.8342, 0.5166], ["Ga", 0.5003, 0.3335, 0.5164], ["Ga", 0.667, 0.6659, 0.5167], ["Ga", 0.8339, 0.0007, 0.5167], ["Ga", 0.6676, 0.1669, 0.5171], ["Ga", 0.8341, 0.4995, 0.5173], ["Ga", 0.0014, 0.8326, 0.5173], ["Ga", 0.9995, 0.333, 0.5172], ["N", 0.0, 0.5, 0.5039], ["N", 0.1667, 0.8333, 0.5039], ["N", 0.0, 0.0, 0.5039], ["N", 0.1667, 0.3333, 0.5039], ["N", 0.3333, 0.6667, 0.5039], ["N", 0.3333, 0.1667, 0.5039], ["N", 0.5, 0.5, 0.5039], ["N", 0.6667, 0.8333, 0.5039], ["N", 0.5, 0.0, 0.5039], ["N", 0.6667, 0.3333, 0.5039], ["N", 0.8333, 0.6667, 0.5039], ["N", 0.8333, 0.1667, 0.5039], ["Ga", 0.0, 0.5, 0.4642], ["Ga", 0.1667, 0.8333, 0.4642], ["Ga", 0.0, 0.0, 0.4642], ["Ga", 0.1667, 0.3333, 0.4642], ["Ga", 0.3333, 0.6667, 0.4642], ["Ga", 0.3333, 0.1667, 0.4642], ["Ga", 0.5, 0.5, 0.4642], ["Ga", 0.6667, 0.8333, 0.4642], ["Ga", 0.5, 0.0, 0.4642], ["Ga", 0.6667, 0.3333, 0.4642], ["Ga", 0.8333, 0.6667, 0.4642], ["Ga", 0.8333, 0.1667, 0.4642], ["N", 0.1667, 0.6667, 0.4512], ["N", 0.3333, 1.0, 0.4512], ["N", 0.1667, 0.1667, 0.4512], ["N", 0.3333, 0.5, 0.4512], ["N", 0.5, 0.8333, 0.4512], ["N", 0.5, 0.3333, 0.4512], ["N", 0.6667, 0.6667, 0.4512], ["N", 0.8333, 1.0, 0.4512], ["N", 0.6667, 0.1667, 0.4512], ["N", 0.8333, 0.5, 0.4512], ["N", 0.0, 0.8333, 0.4512], ["N", 1.0, 0.3333, 0.4512], ["Ga", 0.1667, 0.6667, 0.4114], ["Ga", 0.3333, 1.0, 0.4114], ["Ga", 0.1667, 0.1667, 0.4114], ["Ga", 0.3333, 0.5, 0.4114], ["Ga", 0.5, 0.8333, 0.4114], ["Ga", 0.5, 0.3333, 0.4114], ["Ga", 0.6667, 0.6667, 0.4114], ["Ga", 0.8333, 1.0, 0.4114], ["Ga", 0.6667, 0.1667, 0.4114], ["Ga", 0.8333, 0.5, 0.4114], ["Ga", 0.0, 0.8333, 0.4114], ["Ga", 1.0, 0.3333, 0.4114], ["N", 0.0, 0.5, 0.3984], ["N", 0.1667, 0.8333, 0.3984], ["N", 0.0, 0.0, 0.3984], ["N", 0.1667, 0.3333, 0.3984], ["N", 0.3333, 0.6667, 0.3984], ["N", 0.3333, 0.1667, 0.3984], ["N", 0.5, 0.5, 0.3984], ["N", 0.6667, 0.8333, 0.3984], ["N", 0.5, 0.0, 0.3984], ["N", 0.6667, 0.3333, 0.3984], ["N", 0.8333, 0.6667, 0.3984], ["N", 0.8333, 0.1667, 0.3984], ["Ga", 0.0, 0.5, 0.3587], ["Ga", 0.1667, 0.8333, 0.3587], ["Ga", 0.0, 0.0, 0.3587], ["Ga", 0.1667, 0.3333, 0.3587], ["Ga", 0.3333, 0.6667, 0.3587], ["Ga", 0.3333, 0.1667, 0.3587], ["Ga", 0.5, 0.5, 0.3587], ["Ga", 0.6667, 0.8333, 0.3587], ["Ga", 0.5, 0.0, 0.3587], ["Ga", 0.6667, 0.3333, 0.3587], ["Ga", 0.8333, 0.6667, 0.3587], ["Ga", 0.8333, 0.1667, 0.3587], ["N", 0.1667, 0.6667, 0.3457], ["N", 0.3333, 1.0, 0.3457], ["N", 0.1667, 0.1667, 0.3457], ["N", 0.3333, 0.5, 0.3457], ["N", 0.5, 0.8333, 0.3457], ["N", 0.5, 0.3333, 0.3457], ["N", 0.6667, 0.6667, 0.3457], ["N", 0.8333, 1.0, 0.3457], ["N", 0.6667, 0.1667, 0.3457], ["N", 0.8333, 0.5, 0.3457], ["N", 0.0, 0.8333, 0.3457], ["N", 1.0, 0.3333, 0.3457], ["H", 0.3333, 1.0, 0.325], ["H", 0.1667, 0.1667, 0.325], ["H", 0.3333, 0.5, 0.325], ["H", 0.5, 0.8333, 0.325], ["H", 0.6667, 0.6667, 0.325], ["H", 0.6667, 0.1667, 0.325], ["H", 0.8333, 0.5, 0.325], ["H", 0.0, 0.8333, 0.325], ["H", 1.0, 0.3333, 0.325], ["Ga", 0.9995, 0.5001, 0.0009], ["Ga", 0.1663, 0.8333, 0.9992], ["Ga", 0.9984, 0.9996, 0.0011], ["Ga", 0.1603, 0.3304, 0.9958], ["Ga", 0.3362, 0.6669, 0.0002], ["Ga", 0.3279, 0.1606, 0.9998], ["Ga", 0.4958, 0.4895, 0.9997], ["Ga", 0.6667, 0.8318, 0.0022], ["Ga", 0.4976, 0.0033, 0.0029], ["Ga", 0.6695, 0.3321, 0.002], ["Ga", 0.8325, 0.6673, 0.9963], ["Ga", 0.827, 0.1625, 0.0017], ["N", 0.1683, 0.6665, 0.0123], ["N", 0.3273, 0.9961, 0.014], ["N", 0.1654, 0.1693, 0.0122], ["N", 0.3302, 0.4963, 0.0111], ["N", 0.4994, 0.8329, 0.0135], ["N", 0.4979, 0.3269, 0.0135], ["N", 0.6634, 0.6613, 0.0119], ["N", 0.8311, 0.9976, 0.0144], ["N", 0.665, 0.1661, 0.0152], ["N", 0.8348, 0.5039, 0.0125], ["N", 0.9984, 0.8304, 0.0122], ["N", 0.9977, 0.3324, 0.0128], ["Ga", 0.1671, 0.6672, 0.0525], ["Ga", 0.3318, 0.9996, 0.0531], ["Ga", 0.1669, 0.168, 0.0521], ["Ga", 0.3324, 0.4986, 0.0517], ["Ga", 0.4999, 0.833, 0.0532], ["Ga", 0.4994, 0.3322, 0.0528], ["Ga", 0.6668, 0.6653, 0.0521], ["Ga", 0.8334, 1.0, 0.0534], ["Ga", 0.667, 0.167, 0.0539], ["Ga", 0.8338, 0.5014, 0.0524], ["Ga", 0.9995, 0.8323, 0.052], ["Ga", 0.0007, 0.3334, 0.0524], ["N", 0.0, 0.5, 0.0657], ["N", 0.1667, 0.8333, 0.0657], ["N", 0.0, 0.0, 0.0657], ["N", 0.1667, 0.3333, 0.0657], ["N", 0.3333, 0.6667, 0.0657], ["N", 0.3333, 0.1667, 0.0657], ["N", 0.5, 0.5, 0.0657], ["N", 0.6667, 0.8333, 0.0657], ["N", 0.5, 0.0, 0.0657], ["N", 0.6667, 0.3333, 0.0657], ["N", 0.8333, 0.6667, 0.0657], ["N", 0.8333, 0.1667, 0.0657], ["Ga", 0.0, 0.5, 0.1055], ["Ga", 0.1667, 0.8333, 0.1055], ["Ga", 0.0, 0.0, 0.1055], ["Ga", 0.1667, 0.3333, 0.1055], ["Ga", 0.3333, 0.6667, 0.1055], ["Ga", 0.3333, 0.1667, 0.1055], ["Ga", 0.5, 0.5, 0.1055], ["Ga", 0.6667, 0.8333, 0.1055], ["Ga", 0.5, 0.0, 0.1055], ["Ga", 0.6667, 0.3333, 0.1055], ["Ga", 0.8333, 0.6667, 0.1055], ["Ga", 0.8333, 0.1667, 0.1055], ["N", 0.1667, 0.6667, 0.1184], ["N", 0.3333, 1.0, 0.1184], ["N", 0.1667, 0.1667, 0.1184], ["N", 0.3333, 0.5, 0.1184], ["N", 0.5, 0.8333, 0.1184], ["N", 0.5, 0.3333, 0.1184], ["N", 0.6667, 0.6667, 0.1184], ["N", 0.8333, 1.0, 0.1184], ["N", 0.6667, 0.1667, 0.1184], ["N", 0.8333, 0.5, 0.1184], ["N", 0.0, 0.8333, 0.1184], ["N", 1.0, 0.3333, 0.1184], ["Ga", 0.1667, 0.6667, 0.1582], ["Ga", 0.3333, 1.0, 0.1582], ["Ga", 0.1667, 0.1667, 0.1582], ["Ga", 0.3333, 0.5, 0.1582], ["Ga", 0.5, 0.8333, 0.1582], ["Ga", 0.5, 0.3333, 0.1582], ["Ga", 0.6667, 0.6667, 0.1582], ["Ga", 0.8333, 1.0, 0.1582], ["Ga", 0.6667, 0.1667, 0.1582], ["Ga", 0.8333, 0.5, 0.1582], ["Ga", 0.0, 0.8333, 0.1582], ["Ga", 1.0, 0.3333, 0.1582], ["N", 0.0, 0.5, 0.1712], ["N", 0.1667, 0.8333, 0.1712], ["N", 0.0, 0.0, 0.1712], ["N", 0.1667, 0.3333, 0.1712], ["N", 0.3333, 0.6667, 0.1712], ["N", 0.3333, 0.1667, 0.1712], ["N", 0.5, 0.5, 0.1712], ["N", 0.6667, 0.8333, 0.1712], ["N", 0.5, 0.0, 0.1712], ["N", 0.6667, 0.3333, 0.1712], ["N", 0.8333, 0.6667, 0.1712], ["N", 0.8333, 0.1667, 0.1712], ["Ga", 0.0, 0.5, 0.2109], ["Ga", 0.1667, 0.8333, 0.2109], ["Ga", 0.0, 0.0, 0.2109], ["Ga", 0.1667, 0.3333, 0.2109], ["Ga", 0.3333, 0.6667, 0.2109], ["Ga", 0.3333, 0.1667, 0.2109], ["Ga", 0.5, 0.5, 0.2109], ["Ga", 0.6667, 0.8333, 0.2109], ["Ga", 0.5, 0.0, 0.2109], ["Ga", 0.6667, 0.3333, 0.2109], ["Ga", 0.8333, 0.6667, 0.2109], ["Ga", 0.8333, 0.1667, 0.2109], ["N", 0.1667, 0.6667, 0.2239], ["N", 0.3333, 1.0, 0.2239], ["N", 0.1667, 0.1667, 0.2239], ["N", 0.3333, 0.5, 0.2239], ["N", 0.5, 0.8333, 0.2239], ["N", 0.5, 0.3333, 0.2239], ["N", 0.6667, 0.6667, 0.2239], ["N", 0.8333, 1.0, 0.2239], ["N", 0.6667, 0.1667, 0.2239], ["N", 0.8333, 0.5, 0.2239], ["N", 0.0, 0.8333, 0.2239], ["N", 1.0, 0.3333, 0.2239], ["H", 0.3333, 1.0, 0.2446], ["H", 0.1667, 0.1667, 0.2446], ["H", 0.3333, 0.5, 0.2446], ["H", 0.5, 0.8333, 0.2446], ["H", 0.6667, 0.6667, 0.2446], ["H", 0.6667, 0.1667, 0.2446], ["H", 0.8333, 0.5, 0.2446], ["H", 0.0, 0.8333, 0.2446], ["H", 1.0, 0.3333, 0.2446], ["Ga", 0.2441, 0.7616, 0.8238], ["Ga", 0.4653, 0.3963, 0.7839], ["Ca", 0.8204, 0.4938, 0.9312], ["O", 0.399, 0.0812, 0.8562], ["Ga", 0.1791, 0.1771, 0.6211], ["O", 0.2053, 0.9813, 0.737], ["O", 0.0201, 0.0935, 0.7088], ["O", 0.8915, 0.5445, 0.8151], ["O", 0.1951, 0.0135, 0.9005], ["O", 0.5004, 0.0092, 0.9658], ["N", 0.1068, 0.24, 0.8058], ["O", 0.4552, 0.9088, 0.657], ["O", 0.6648, 0.2701, 0.6586], ["Ca", 0.9598, 0.888, 0.7349], ["Ca", 0.5463, 0.7893, 0.7437], ["Ca", 0.0871, 0.1485, 0.8862], ["Ga", 0.2131, 0.9828, 0.8641], ["O", 0.7824, 0.934, 0.7511], ["O", 0.4903, 0.5218, 0.6069], ["O", 0.8715, 0.9975, 0.9132], ["Ga", 0.7527, 0.6563, 0.8875], ["O", 0.7972, 0.4125, 0.7078], ["Ga", 0.6342, 0.2498, 0.7731], ["N", 0.5866, 0.9771, 0.9191], ["Ga", 0.6922, 0.9318, 0.8954], ["O", 0.8263, 0.6692, 0.9589], ["O", 0.1927, 0.5989, 0.8033], ["O", 0.3367, 0.1492, 0.9627], ["Ca", 0.9768, 0.7959, 0.8223], ["O", 0.4645, 0.1765, 0.7061], ["O", 0.3503, 0.6979, 0.9609], ["O", 0.9876, 0.2737, 0.6609], ["O", 0.9539, 0.1894, 0.8585], ["O", 0.6428, 0.3338, 0.6054], ["Ca", 0.8013, 0.2395, 0.8747], ["Ga", 0.7953, 0.4954, 0.8461], ["Ga", 0.8482, 0.9835, 0.6196], ["O", 0.6426, 0.3287, 0.8549], ["O", 0.6431, 0.499, 0.9078], ["Ga", 0.5149, 0.8648, 0.9496], ["O", 0.0729, 0.002, 0.847], ["Ga", 0.5186, 0.9034, 0.6912], ["Ga", 0.9689, 0.3217, 0.9487], ["O", 0.9782, 0.9934, 0.9644], ["O", 0.0536, 0.3662, 0.7373], ["O", 0.174, 0.1403, 0.6576], ["O", 0.0198, 0.0049, 0.6065], ["O", 0.1701, 0.8232, 0.9609], ["Ga", 0.7546, 0.7922, 0.6783], ["N", 0.8497, 0.9535, 0.6572], ["O", 0.6604, 0.6334, 0.656], ["O", 0.5775, 0.7704, 0.7894], ["Ga", 0.9136, 0.6092, 0.6952], ["Ca", 0.8114, 0.4674, 0.6333], ["Ga", 0.3687, 0.8405, 0.6231], ["O", 0.7596, 0.6454, 0.8503], ["N", 0.6383, 0.4224, 0.775], ["O", 0.6729, 0.3246, 0.9643], ["O", 0.8409, 0.7285, 0.7028], ["Ga", 0.3242, 0.5149, 0.6216], ["O", 0.3198, 0.3144, 0.7579], ["O", 0.9859, 0.4626, 0.6091], ["O", 0.1759, 0.6895, 0.9115], ["O", 0.6687, 0.9691, 0.8607], ["Ga", 0.0528, 0.6613, 0.8843], ["O", 0.6887, 0.8266, 0.6059], ["O", 0.3095, 0.5439, 0.6568], ["O", 0.4117, 0.4925, 0.8098], ["O", 0.6466, 0.7422, 0.8934], ["Ga", 0.1746, 0.6668, 0.9477], ["Ga", 0.3916, 0.0293, 0.7311], ["Ga", 0.7729, 0.8429, 0.7835], ["Ga", 0.3799, 0.6347, 0.7976], ["O", 0.0126, 0.5087, 0.9614], ["O", 0.4134, 0.8761, 0.7225], ["Ca", 0.3508, 0.9968, 0.9288], ["Ga", 0.9991, 0.3122, 0.6226], ["Ga", 0.267, 0.3153, 0.8278], ["O", 0.8281, 0.6656, 0.6078], ["O", 0.1338, 0.3366, 0.9588], ["O", 0.9197, 0.4903, 0.8713], ["N", 0.1748, 0.3388, 0.6087], ["Ca", 0.2481, 0.0712, 0.782], ["O", 0.6636, 0.8421, 0.9632], ["O", 0.4915, 0.455, 0.9625], ["O", 0.8473, 0.3027, 0.9199], ["O", 0.4175, 0.7738, 0.8274], ["O", 0.9285, 0.7096, 0.9011], ["O", 0.3495, 0.6807, 0.6061], ["O", 0.3183, 0.1657, 0.6049], ["Ca", 0.7006, 0.0927, 0.6479], ["O", 0.5906, 0.7794, 0.6967], ["O", 0.9599, 0.5442, 0.7665], ["Ca", 0.4674, 0.5473, 0.6824], ["Ga", 0.981, 0.1008, 0.8294], ["O", 0.2048, 0.8359, 0.6104], ["Ca", 0.4736, 0.2985, 0.8849], ["O", 0.2913, 0.4188, 0.7088], ["Ca", 0.0274, 0.8228, 0.6347], ["O", 0.1514, 0.785, 0.8555], ["Ca", 0.8593, 0.135, 0.7306], ["N", 0.884, 0.7641, 0.778], ["Ca", 0.6076, 0.7424, 0.8451], ["Ca", 0.1759, 0.7181, 0.7584], ["O", 0.0541, 0.6045, 0.7153], ["Ca", 0.4819, 0.1751, 0.6304], ["O", 0.9658, 0.6386, 0.6604], ["Ca", 0.9931, 0.4002, 0.7983], ["O", 0.5353, 0.214, 0.9217], ["Ga", 0.9222, 0.4328, 0.7369], ["O", 0.4626, 0.0954, 0.7647], ["O", 0.6752, 0.0846, 0.6971], ["O", 0.7895, 0.2617, 0.7562], ["Ga", 0.0042, 0.1149, 0.6723], ["O", 0.3939, 0.2466, 0.8108], ["Ga", 0.6679, 0.1592, 0.9397], ["Ga", 0.5005, 0.2996, 0.9514], ["N", 0.8144, 0.1561, 0.9634], ["Ga", 0.8174, 0.5724, 0.781], ["Ga", 0.8375, 0.0108, 0.9494], ["Ga", 0.243, 0.4219, 0.7448], ["Ca", 0.6223, 0.9792, 0.8173], ["Ca", 0.0178, 0.8692, 0.9345], ["O", 0.1988, 0.8602, 0.8], ["O", 0.2954, 0.3063, 0.864], ["Ga", 0.5125, 0.2033, 0.83], ["Ca", 0.6238, 0.6423, 0.939], ["O", 0.6381, 0.1829, 0.8088], ["N", 0.8445, 0.1456, 0.6092], ["O", 0.508, 0.0039, 0.6074], ["Ga", 0.6639, 0.6572, 0.6195], ["Ga", 0.6478, 0.2437, 0.6951], ["Ca", 0.1327, 0.471, 0.6875], ["O", 0.8181, 0.9404, 0.8167], ["O", 0.335, 0.6041, 0.7587], ["Ca", 0.2594, 0.1942, 0.7119]]}, "structure_after_r2scan": {"lattice_angstrom": [[9.567, 5.524, 0.0], [-9.567, 5.524, 0.0], [0.0, 0.0, 49.258]], "sites_fractional": [["Ga", 0.9998, 0.4953, 0.5713], ["Ga", 0.1769, 0.8352, 0.5722], ["Ga", 0.0052, 0.0004, 0.5679], ["Ga", 0.1672, 0.3341, 0.5692], ["Ga", 0.3363, 0.6704, 0.5682], ["Ga", 0.3348, 0.1677, 0.5683], ["Ga", 0.498, 0.4977, 0.5688], ["Ga", 0.6682, 0.8324, 0.5678], ["Ga", 0.5068, 0.0054, 0.5695], ["Ga", 0.6658, 0.3337, 0.5698], ["Ga", 0.836, 0.6655, 0.5698], ["Ga", 0.8338, 0.1648, 0.5711], ["N", 0.166, 0.6654, 0.5576], ["N", 0.3366, 0.0005, 0.5567], ["N", 0.1679, 0.1684, 0.5558], ["N", 0.3338, 0.5018, 0.5563], ["N", 0.5036, 0.8362, 0.5562], ["N", 0.499, 0.3345, 0.5557], ["N", 0.6679, 0.6641, 0.5565], ["N", 0.8362, 0.9985, 0.5562], ["N", 0.6713, 0.1691, 0.5564], ["N", 0.8368, 0.5006, 0.5571], ["N", 0.0068, 0.8324, 0.558], ["N", 0.0002, 0.3316, 0.5566], ["Ga", 0.1654, 0.6662, 0.5175], ["Ga", 0.3335, 0.9995, 0.5171], ["Ga", 0.1671, 0.1674, 0.5165], ["Ga", 0.3332, 0.4999, 0.5167], ["Ga", 0.5005, 0.8342, 0.5166], ["Ga", 0.5001, 0.3335, 0.5166], ["Ga", 0.6669, 0.6659, 0.5168], ["Ga", 0.8339, 0.0008, 0.5168], ["Ga", 0.6676, 0.1671, 0.5172], ["Ga", 0.8341, 0.4997, 0.5174], ["Ga", 0.0014, 0.8327, 0.5175], ["Ga", 0.9996, 0.3331, 0.5173], ["N", 0.0, 0.5, 0.5039], ["N", 0.1667, 0.8333, 0.5039], ["N", 0.0, 0.0, 0.5039], ["N", 0.1667, 0.3333, 0.5039], ["N", 0.3333, 0.6667, 0.5039], ["N", 0.3333, 0.1667, 0.5039], ["N", 0.5, 0.5, 0.5039], ["N", 0.6667, 0.8333, 0.5039], ["N", 0.5, 0.0, 0.5039], ["N", 0.6667, 0.3333, 0.5039], ["N", 0.8333, 0.6667, 0.5039], ["N", 0.8333, 0.1667, 0.5039], ["Ga", 0.0, 0.5, 0.4642], ["Ga", 0.1667, 0.8333, 0.4642], ["Ga", 0.0, 0.0, 0.4642], ["Ga", 0.1667, 0.3333, 0.4642], ["Ga", 0.3333, 0.6667, 0.4642], ["Ga", 0.3333, 0.1667, 0.4642], ["Ga", 0.5, 0.5, 0.4642], ["Ga", 0.6667, 0.8333, 0.4642], ["Ga", 0.5, 0.0, 0.4642], ["Ga", 0.6667, 0.3333, 0.4642], ["Ga", 0.8333, 0.6667, 0.4642], ["Ga", 0.8333, 0.1667, 0.4642], ["N", 0.1667, 0.6667, 0.4512], ["N", 0.3333, 1.0, 0.4512], ["N", 0.1667, 0.1667, 0.4512], ["N", 0.3333, 0.5, 0.4512], ["N", 0.5, 0.8333, 0.4512], ["N", 0.5, 0.3333, 0.4512], ["N", 0.6667, 0.6667, 0.4512], ["N", 0.8333, 1.0, 0.4512], ["N", 0.6667, 0.1667, 0.4512], ["N", 0.8333, 0.5, 0.4512], ["N", 0.0, 0.8333, 0.4512], ["N", 1.0, 0.3333, 0.4512], ["Ga", 0.1667, 0.6667, 0.4114], ["Ga", 0.3333, 1.0, 0.4114], ["Ga", 0.1667, 0.1667, 0.4114], ["Ga", 0.3333, 0.5, 0.4114], ["Ga", 0.5, 0.8333, 0.4114], ["Ga", 0.5, 0.3333, 0.4114], ["Ga", 0.6667, 0.6667, 0.4114], ["Ga", 0.8333, 1.0, 0.4114], ["Ga", 0.6667, 0.1667, 0.4114], ["Ga", 0.8333, 0.5, 0.4114], ["Ga", 0.0, 0.8333, 0.4114], ["Ga", 1.0, 0.3333, 0.4114], ["N", 0.0, 0.5, 0.3984], ["N", 0.1667, 0.8333, 0.3984], ["N", 0.0, 0.0, 0.3984], ["N", 0.1667, 0.3333, 0.3984], ["N", 0.3333, 0.6667, 0.3984], ["N", 0.3333, 0.1667, 0.3984], ["N", 0.5, 0.5, 0.3984], ["N", 0.6667, 0.8333, 0.3984], ["N", 0.5, 0.0, 0.3984], ["N", 0.6667, 0.3333, 0.3984], ["N", 0.8333, 0.6667, 0.3984], ["N", 0.8333, 0.1667, 0.3984], ["Ga", 0.0, 0.5, 0.3587], ["Ga", 0.1667, 0.8333, 0.3587], ["Ga", 0.0, 0.0, 0.3587], ["Ga", 0.1667, 0.3333, 0.3587], ["Ga", 0.3333, 0.6667, 0.3587], ["Ga", 0.3333, 0.1667, 0.3587], ["Ga", 0.5, 0.5, 0.3587], ["Ga", 0.6667, 0.8333, 0.3587], ["Ga", 0.5, 0.0, 0.3587], ["Ga", 0.6667, 0.3333, 0.3587], ["Ga", 0.8333, 0.6667, 0.3587], ["Ga", 0.8333, 0.1667, 0.3587], ["N", 0.1667, 0.6667, 0.3457], ["N", 0.3333, 1.0, 0.3457], ["N", 0.1667, 0.1667, 0.3457], ["N", 0.3333, 0.5, 0.3457], ["N", 0.5, 0.8333, 0.3457], ["N", 0.5, 0.3333, 0.3457], ["N", 0.6667, 0.6667, 0.3457], ["N", 0.8333, 1.0, 0.3457], ["N", 0.6667, 0.1667, 0.3457], ["N", 0.8333, 0.5, 0.3457], ["N", 0.0, 0.8333, 0.3457], ["N", 1.0, 0.3333, 0.3457], ["H", 0.3333, 1.0, 0.325], ["H", 0.1667, 0.1667, 0.325], ["H", 0.3333, 0.5, 0.325], ["H", 0.5, 0.8333, 0.325], ["H", 0.6667, 0.6667, 0.325], ["H", 0.6667, 0.1667, 0.325], ["H", 0.8333, 0.5, 0.325], ["H", 0.0, 0.8333, 0.325], ["H", 1.0, 0.3333, 0.325], ["Ga", 0.9993, 0.502, 0.0008], ["Ga", 0.1658, 0.8352, 0.9991], ["Ga", 0.9981, 0.0015, 0.001], ["Ga", 0.16, 0.3324, 0.996], ["Ga", 0.3358, 0.669, 1.0], ["Ga", 0.3281, 0.1628, 0.9998], ["Ga", 0.4957, 0.4913, 0.9997], ["Ga", 0.6664, 0.8337, 0.0021], ["Ga", 0.4973, 0.0051, 0.0029], ["Ga", 0.6694, 0.3338, 0.0019], ["Ga", 0.8319, 0.6692, 0.9963], ["Ga", 0.8268, 0.1644, 0.0016], ["N", 0.1682, 0.6683, 0.0123], ["N", 0.3271, 0.998, 0.014], ["N", 0.1654, 0.1711, 0.0122], ["N", 0.3301, 0.4984, 0.0111], ["N", 0.499, 0.8345, 0.0135], ["N", 0.4982, 0.3288, 0.0136], ["N", 0.6631, 0.6632, 0.0119], ["N", 0.8309, 0.9993, 0.0144], ["N", 0.6648, 0.1677, 0.0152], ["N", 0.8348, 0.5056, 0.0125], ["N", 0.9982, 0.8323, 0.0122], ["N", 0.9975, 0.3343, 0.0129], ["Ga", 0.1671, 0.6674, 0.0524], ["Ga", 0.3317, 0.9998, 0.0531], ["Ga", 0.1668, 0.1682, 0.052], ["Ga", 0.3323, 0.4989, 0.0517], ["Ga", 0.4998, 0.8332, 0.0531], ["Ga", 0.4994, 0.3323, 0.0528], ["Ga", 0.6668, 0.6655, 0.052], ["Ga", 0.8334, 0.0001, 0.0534], ["Ga", 0.6669, 0.1671, 0.0538], ["Ga", 0.8339, 0.5017, 0.0523], ["Ga", 0.9994, 0.8325, 0.052], ["Ga", 0.0006, 0.3336, 0.0523], ["N", 0.0, 0.5, 0.0657], ["N", 0.1667, 0.8333, 0.0657], ["N", 0.0, 0.0, 0.0657], ["N", 0.1667, 0.3333, 0.0657], ["N", 0.3333, 0.6667, 0.0657], ["N", 0.3333, 0.1667, 0.0657], ["N", 0.5, 0.5, 0.0657], ["N", 0.6667, 0.8333, 0.0657], ["N", 0.5, 0.0, 0.0657], ["N", 0.6667, 0.3333, 0.0657], ["N", 0.8333, 0.6667, 0.0657], ["N", 0.8333, 0.1667, 0.0657], ["Ga", 0.0, 0.5, 0.1055], ["Ga", 0.1667, 0.8333, 0.1055], ["Ga", 0.0, 0.0, 0.1055], ["Ga", 0.1667, 0.3333, 0.1055], ["Ga", 0.3333, 0.6667, 0.1055], ["Ga", 0.3333, 0.1667, 0.1055], ["Ga", 0.5, 0.5, 0.1055], ["Ga", 0.6667, 0.8333, 0.1055], ["Ga", 0.5, 0.0, 0.1055], ["Ga", 0.6667, 0.3333, 0.1055], ["Ga", 0.8333, 0.6667, 0.1055], ["Ga", 0.8333, 0.1667, 0.1055], ["N", 0.1667, 0.6667, 0.1184], ["N", 0.3333, 1.0, 0.1184], ["N", 0.1667, 0.1667, 0.1184], ["N", 0.3333, 0.5, 0.1184], ["N", 0.5, 0.8333, 0.1184], ["N", 0.5, 0.3333, 0.1184], ["N", 0.6667, 0.6667, 0.1184], ["N", 0.8333, 1.0, 0.1184], ["N", 0.6667, 0.1667, 0.1184], ["N", 0.8333, 0.5, 0.1184], ["N", 0.0, 0.8333, 0.1184], ["N", 1.0, 0.3333, 0.1184], ["Ga", 0.1667, 0.6667, 0.1582], ["Ga", 0.3333, 1.0, 0.1582], ["Ga", 0.1667, 0.1667, 0.1582], ["Ga", 0.3333, 0.5, 0.1582], ["Ga", 0.5, 0.8333, 0.1582], ["Ga", 0.5, 0.3333, 0.1582], ["Ga", 0.6667, 0.6667, 0.1582], ["Ga", 0.8333, 1.0, 0.1582], ["Ga", 0.6667, 0.1667, 0.1582], ["Ga", 0.8333, 0.5, 0.1582], ["Ga", 0.0, 0.8333, 0.1582], ["Ga", 1.0, 0.3333, 0.1582], ["N", 0.0, 0.5, 0.1712], ["N", 0.1667, 0.8333, 0.1712], ["N", 0.0, 0.0, 0.1712], ["N", 0.1667, 0.3333, 0.1712], ["N", 0.3333, 0.6667, 0.1712], ["N", 0.3333, 0.1667, 0.1712], ["N", 0.5, 0.5, 0.1712], ["N", 0.6667, 0.8333, 0.1712], ["N", 0.5, 0.0, 0.1712], ["N", 0.6667, 0.3333, 0.1712], ["N", 0.8333, 0.6667, 0.1712], ["N", 0.8333, 0.1667, 0.1712], ["Ga", 0.0, 0.5, 0.2109], ["Ga", 0.1667, 0.8333, 0.2109], ["Ga", 0.0, 0.0, 0.2109], ["Ga", 0.1667, 0.3333, 0.2109], ["Ga", 0.3333, 0.6667, 0.2109], ["Ga", 0.3333, 0.1667, 0.2109], ["Ga", 0.5, 0.5, 0.2109], ["Ga", 0.6667, 0.8333, 0.2109], ["Ga", 0.5, 0.0, 0.2109], ["Ga", 0.6667, 0.3333, 0.2109], ["Ga", 0.8333, 0.6667, 0.2109], ["Ga", 0.8333, 0.1667, 0.2109], ["N", 0.1667, 0.6667, 0.2239], ["N", 0.3333, 1.0, 0.2239], ["N", 0.1667, 0.1667, 0.2239], ["N", 0.3333, 0.5, 0.2239], ["N", 0.5, 0.8333, 0.2239], ["N", 0.5, 0.3333, 0.2239], ["N", 0.6667, 0.6667, 0.2239], ["N", 0.8333, 1.0, 0.2239], ["N", 0.6667, 0.1667, 0.2239], ["N", 0.8333, 0.5, 0.2239], ["N", 0.0, 0.8333, 0.2239], ["N", 1.0, 0.3333, 0.2239], ["H", 0.3333, 1.0, 0.2446], ["H", 0.1667, 0.1667, 0.2446], ["H", 0.3333, 0.5, 0.2446], ["H", 0.5, 0.8333, 0.2446], ["H", 0.6667, 0.6667, 0.2446], ["H", 0.6667, 0.1667, 0.2446], ["H", 0.8333, 0.5, 0.2446], ["H", 0.0, 0.8333, 0.2446], ["H", 1.0, 0.3333, 0.2446], ["Ga", 0.2421, 0.7712, 0.8239], ["Ga", 0.4632, 0.4065, 0.7847], ["Ca", 0.8205, 0.4992, 0.9311], ["O", 0.3951, 0.0876, 0.8561], ["Ga", 0.179, 0.1788, 0.6213], ["O", 0.2031, 0.99, 0.7375], ["O", 0.019, 0.1033, 0.7091], ["O", 0.8902, 0.5511, 0.8149], ["O", 0.1941, 0.0188, 0.901], ["O", 0.4996, 0.012, 0.9659], ["N", 0.1066, 0.2486, 0.8062], ["O", 0.4557, 0.9181, 0.6571], ["O", 0.6654, 0.277, 0.6589], ["Ca", 0.9577, 0.8964, 0.7355], ["Ca", 0.5461, 0.7997, 0.7443], ["Ca", 0.0859, 0.1558, 0.8867], ["Ga", 0.2101, 0.989, 0.8645], ["O", 0.7811, 0.9435, 0.7513], ["O", 0.491, 0.5249, 0.607], ["O", 0.8708, 1.0, 0.9133], ["Ga", 0.7506, 0.66, 0.8875], ["O", 0.792, 0.4221, 0.7083], ["Ga", 0.6329, 0.2613, 0.7736], ["N", 0.5881, 0.9821, 0.9192], ["Ga", 0.6924, 0.936, 0.8953], ["O", 0.8244, 0.6723, 0.959], ["O", 0.1914, 0.611, 0.8025], ["O", 0.3373, 0.1539, 0.9628], ["Ca", 0.9745, 0.8043, 0.8227], ["O", 0.4604, 0.1827, 0.7056], ["O", 0.349, 0.702, 0.9608], ["O", 0.9866, 0.2799, 0.6607], ["O", 0.9523, 0.1961, 0.8597], ["O", 0.6423, 0.3339, 0.6054], ["Ca", 0.7991, 0.2464, 0.8746], ["Ga", 0.7935, 0.5011, 0.8459], ["Ga", 0.8471, 0.9873, 0.6197], ["O", 0.6398, 0.336, 0.8552], ["O", 0.6418, 0.503, 0.908], ["Ga", 0.5143, 0.8689, 0.9495], ["O", 0.0688, 0.0084, 0.8481], ["Ga", 0.5168, 0.913, 0.6918], ["Ga", 0.9687, 0.3249, 0.9486], ["O", 0.9769, 0.9966, 0.9645], ["O", 0.0529, 0.3768, 0.7389], ["O", 0.1699, 0.1407, 0.6576], ["O", 0.0184, 0.007, 0.6067], ["O", 0.1677, 0.8258, 0.9609], ["Ga", 0.7529, 0.8015, 0.6786], ["N", 0.8456, 0.9631, 0.6575], ["O", 0.657, 0.6424, 0.6564], ["O", 0.5768, 0.7816, 0.7898], ["Ga", 0.9118, 0.6166, 0.695], ["Ca", 0.8116, 0.4702, 0.6331], ["Ga", 0.3698, 0.8429, 0.6234], ["O", 0.7574, 0.651, 0.8504], ["N", 0.6364, 0.434, 0.7753], ["O", 0.6737, 0.328, 0.9644], ["O", 0.843, 0.7395, 0.7024], ["Ga", 0.3246, 0.5169, 0.622], ["O", 0.3184, 0.3249, 0.7584], ["O", 0.9863, 0.4656, 0.6087], ["O", 0.1725, 0.6912, 0.9115], ["O", 0.6666, 0.9733, 0.8609], ["Ga", 0.0512, 0.6666, 0.8841], ["O", 0.69, 0.8294, 0.6058], ["O", 0.3085, 0.5471, 0.657], ["O", 0.4114, 0.5041, 0.8107], ["O", 0.6448, 0.7458, 0.8934], ["Ga", 0.1732, 0.6701, 0.9476], ["Ga", 0.3895, 0.0389, 0.7313], ["Ga", 0.7723, 0.8541, 0.7841], ["Ga", 0.3787, 0.6452, 0.7979], ["O", 0.0121, 0.5115, 0.9615], ["O", 0.4113, 0.8854, 0.7229], ["Ca", 0.3485, 0.0014, 0.9292], ["Ga", 0.0006, 0.3162, 0.6224], ["Ga", 0.2657, 0.3252, 0.8284], ["O", 0.8269, 0.6676, 0.608], ["O", 0.1335, 0.3401, 0.9591], ["O", 0.9179, 0.4961, 0.8711], ["N", 0.1762, 0.3413, 0.6087], ["Ca", 0.2458, 0.0822, 0.7825], ["O", 0.6619, 0.8448, 0.9634], ["O", 0.4928, 0.4583, 0.9626], ["O", 0.8474, 0.3073, 0.9199], ["O", 0.4146, 0.782, 0.8277], ["O", 0.9262, 0.7129, 0.9012], ["O", 0.3494, 0.6823, 0.6062], ["O", 0.3185, 0.1661, 0.6053], ["Ca", 0.7122, 0.1044, 0.65], ["O", 0.5897, 0.7899, 0.6969], ["O", 0.9589, 0.5592, 0.7658], ["Ca", 0.4665, 0.5575, 0.6837], ["Ga", 0.9804, 0.1114, 0.8299], ["O", 0.2051, 0.8376, 0.6104], ["Ca", 0.4709, 0.3037, 0.8852], ["O", 0.2876, 0.4272, 0.7092], ["Ca", 0.0287, 0.8269, 0.6348], ["O", 0.1485, 0.792, 0.8556], ["Ca", 0.8594, 0.146, 0.7317], ["N", 0.8827, 0.7749, 0.7785], ["Ca", 0.6027, 0.7466, 0.8452], ["Ca", 0.1752, 0.731, 0.759], ["O", 0.053, 0.6104, 0.7145], ["Ca", 0.4833, 0.1721, 0.6305], ["O", 0.9625, 0.6428, 0.6601], ["Ca", 0.993, 0.4098, 0.7972], ["O", 0.5342, 0.217, 0.9216], ["Ga", 0.9211, 0.4438, 0.737], ["O", 0.4609, 0.1089, 0.7646], ["O", 0.674, 0.0941, 0.6979], ["O", 0.7893, 0.2742, 0.7569], ["Ga", 0.0039, 0.1213, 0.6727], ["O", 0.3923, 0.2569, 0.8113], ["Ga", 0.6682, 0.1634, 0.9396], ["Ga", 0.5017, 0.3033, 0.9513], ["N", 0.8146, 0.1597, 0.9634], ["Ga", 0.8163, 0.5833, 0.7813], ["Ga", 0.8359, 0.0134, 0.9493], ["Ga", 0.2428, 0.4331, 0.7453], ["Ca", 0.6202, 0.987, 0.8178], ["Ca", 0.0155, 0.874, 0.9342], ["O", 0.1974, 0.8711, 0.8003], ["O", 0.2938, 0.3144, 0.8645], ["Ga", 0.5096, 0.2111, 0.8303], ["Ca", 0.6207, 0.6453, 0.9388], ["O", 0.6348, 0.1903, 0.809], ["N", 0.8456, 0.1497, 0.6092], ["O", 0.5074, 0.0036, 0.6069], ["Ga", 0.6636, 0.6609, 0.62], ["Ga", 0.6451, 0.2524, 0.6954], ["Ca", 0.1313, 0.4773, 0.6877], ["O", 0.8175, 0.9532, 0.8169], ["O", 0.3374, 0.6151, 0.7589], ["Ca", 0.2586, 0.2044, 0.7131]]}, "definitions": "The barrier for holes is the channel's valence edge less the insulator's, and that for electrons is the insulator's conduction edge less the channel's. By our own rule, the glass's valence edge passes over one filled level for every 20 anions, which in oxides usually puts it 0.2 to 0.7 eV under the highest, and with nitrogen can put it further. Its conduction edge passes over up to as many empty levels that are spread over fewer than ten atoms.", "run_times": ["r²SCAN and HSE06 on the channel's crystal (4 atoms): 11 s on 16 vCPUs (Intel Xeon).", "melt, quench and vibrations of the glass with PET-MAD, 6 runs (123 atoms): 1,200 to 4,309 s each on 4 vCPUs (AMD EPYC, Intel Xeon).", "r²SCAN relaxation of the glass in the DFT code, 6 runs (123 atoms): 210 to 453 s each on 16 vCPUs (AMD EPYC, Intel Xeon).", "levels of the glass in the DFT code, once with HSE06 and twice with dielectric-dependent PBE0, 6 runs (123 atoms): 663 to 2,049 s each on 16 vCPUs (Intel Xeon).", "melt and quench of the insulator on the channel with PET-MAD, 10 runs (304 atoms): 701 to 2,039 s each on 16 vCPUs (AMD EPYC, Intel Xeon).", "r²SCAN relaxation of the stack in the DFT code, 10 runs (394 atoms): 457 to 940 s each on 16 vCPUs (Intel Xeon)."]}